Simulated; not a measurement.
{"formula": "ErAu4", "space_group": "I4/m", "property": "plasma frequency and Fermi velocity", "method": {"name": "r²SCAN", "program": "Our DFT code and BoltzTraP2 26.3.1", "known_error": "In our tests on 28 metals, its plasma frequencies missed the measured ones by 13% in the median and were mostly too high, most of all in the magnets Fe and FeSn, at 1.7 and 2.6 times the measured."}, "notes": ["BoltzTraP2 interpolated the bands from 352 irreducible k-points. The sums over the Fermi surface are at 300 K, without spin–orbit coupling. The plasma frequency is Drude's, unscreened. All electrons are taken to have one mean free path λ, which isn't calculated. Correlations that make electrons heavier are left out.", "The remaining notes are on the crystal's structure and ground state.", "Er is calculated as trivalent, with its 4f electrons held in the core, so their moment and levels are left out. Its PAW file is pslibrary's, regenerated with an added f projector that was set by agreement with VASP.", "The ground state's values with spin–orbit coupling are our DFT code's without it, plus the changes that VASP finds in r²SCAN, since our DFT code can't add it with our PAW files that hold 4f electrons in the core."], "structure": {"cell": {"a": 6.716, "c": 4.157}, "sites": [["Er", "2a", 0, 0, 0], ["Au", "8h", 0.1994, 0.3996, 0]], "relaxed_in": "r²SCAN", "starting_structure": "a calculated one from the Materials Project"}, "values": {"plasma_frequency_eV": 4.98, "rms_fermi_velocity_1e5_m_per_s": 7.82, "resistivity_times_mean_free_path_1e-16_ohm_m2": 17.1, "lowest_plasma_frequency_eV": 4.94, "highest_plasma_frequency_eV": 5.0, "resistivity_times_mean_free_path_along_best_axis_1e-16_ohm_m2": 16.3, "resistivity_times_mean_free_path_along_worst_axis_1e-16_ohm_m2": 17.6}, "ground_state": {"method": "r²SCAN", "program": "our DFT code", "energy_above_hull_meV_per_atom": 0, "magnetic_order_without_4f_moments": "none"}, "notes_on_the_results": {"notes": ["The plasma frequency is 5.00 eV in the ab plane and 4.94 along c, with a root mean square of 4.98. On their own k-mesh, these sums have 0.29 states per eV and atom at the Fermi level.", "The resistivity times λ is 17.6 × 10⁻¹⁶ Ω m² in the ab plane and 16.3 along c, with a harmonic mean of 17.1."]}, "run_times": {"this_property": ["Our DFT code, r²SCAN single point with band energies, 3 runs (5 atoms, 500 k-points): from 10 s (bands at 112 k-points) to 13 s (bands at 320 k-points) on 4 vCPUs (AMD EPYC), summing to 35 s.", "BoltzTraP2, band interpolation and Boltzmann transport, 2 runs (5 atoms, 4 bands): 7 s (112 irreducible k-points) and 7 s (352 irreducible k-points) on 4 vCPUs (AMD EPYC).", "Together these used 3.3 vCPU-minutes."]}}